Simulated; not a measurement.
{"material": "Al₃Sc(111) on LiF(001) (rock salt structure)", "family": "metal films on oxides and halides", "design": {"metal": "Al3Sc(111)", "substrate": "LiF(001)"}, "interface": "Al₃Sc(111) on LiF(001) (rock salt structure)", "metal_structure": "L1₂", "model": "A clean film on a clean face, at 0 K. It is strained to a common cell with at least six of its atoms to a layer, and never to a smaller one or a multiple of that, even where the two lattices match, so it usually meets the face at many different sites. The work of adhesion is the work to part them, or twice the metal's surface energy if that is less. The contact angle follows from it by the Young–Dupré equation.", "method": "r²SCAN+rVV10 with PAW at 450 eV, in the DFT code. The learned potential PET-MAD searched for the face's reconstruction and the film's placing, and DFT relaxed the lowest that it found, with the ceramic's lower half held and the film's outer layers rigid. There is no dipole correction. Each material's crystal and surface energy, and an insulator's band edges, were calculated once beforehand, and aren't among this design's timed runs.", "check_against_measurements": {"summary": "The work of adhesion was compared with published wetting, mostly read at second hand (Harding 1970, Ogino 1973, Li 1992, Gladkikh 2015, and others). Nearly all is of liquid drops, whose works were divided by 0.78, the median ratio of the liquids' measured tensions to the calculated surface energies. On 46 pairs, changes were 0.73 J/m² off, against 0.84 for predicting none, but changes of substrate alone were no better than predicting none, and Fe, Co and Ni on silica came out about 1 J/m² too low. So the least change is supported only for a change of metal. A single contact angle, fitted to all pairs, does better, at 0.60. Pairs that reacted in the laboratory were left out, though some are allowed here, such as Ti on MgO. The angle was not scored, and the height and the barrier are unchecked. Three pairs that were found later, on Y₂O₃ and BaTiO₃, were missed by 0.4 to 0.6 J/m², and leave those figures nearly as they are. Only 16 of the listed crystals were compared, so the rest are unchecked, as are films of Sb, Bi and compounds.", "properties": {"work of adhesion": {"bar": "missed, with an error in a change of 0.73 J/m² where at most 0.45 was allowed, and 73% of signs right where 80% were needed", "least_change_taken_as_resolved": "0.8 J/m²"}}, "failed": {"a work of adhesion's change between two substrates": "an error in a change of 0.68 J/m², against a bar of 0.45 and 0.60 for predicting no change"}}, "known_limit": "The work to part is the strained film's, while the metal's surface energy is the unstrained one. The contact angle, the cap on the work of adhesion and any interface energy therefore mix the two, and may be biased where the strain changes the film's area by over 5%, as it does in this cell. The size of that bias wasn't calculated.", "warnings": ["The film is perfectly ordered, and none of its elements is let gather at a face. Its contact angle is only formal."], "work_of_adhesion_J_per_m2": 0.34, "work_to_part_J_per_m2": 0.34, "work_to_part_before_sides_relax_J_per_m2": 0.8, "work_to_part_by_PET_MAD_J_per_m2": 0.43, "given_back_as_sides_relax_J_per_m2": {"film": 0.2, "ceramic": 0.26}, "contact_angle_degrees": 141, "metal_surface_energy_J_per_m2": 1.5, "ceramic_surface_energy_mean_of_both_faces_J_per_m2": 0.54, "first_layer_above_highest_ceramic_atom_angstrom": 2.41, "first_layer_to_nearest_ceramic_atom": {"Al–F": {"least_angstrom": 3.11, "mean_angstrom": 3.39, "film_atoms": 9, "film_atoms_near_the_least": 5, "near_means_within_angstrom": 0.35}, "Al–Li": {"least_angstrom": 3.06, "mean_angstrom": 3.25, "film_atoms": 9, "film_atoms_near_the_least": 8, "near_means_within_angstrom": 0.35}, "Sc–F": {"least_angstrom": 2.24, "mean_angstrom": 2.27, "film_atoms": 3, "film_atoms_near_the_least": 3, "near_means_within_angstrom": 0.35}, "Sc–Li": {"least_angstrom": 3.18, "mean_angstrom": 3.27, "film_atoms": 3, "film_atoms_near_the_least": 3, "near_means_within_angstrom": 0.35}}, "in_the_top_angstrom_of_a_cell_of_the_bare_face": "1 F and 1 Li", "area_angstrom2": 78.9, "film_principal_strains": [-0.026, -0.0628], "angle_as_laid_between_film_shortest_in_plane_bond_and_face_shortest_repeat_degrees": 0.0, "k_mesh": [5, 2, 1], "electron_barrier_with_HSE06_edges_eV": 5.22, "ceramic_HSE06_gap_on_its_mesh_eV": 11.8, "barrier_range_over_the_middle_atoms_eV": 0.58, "barrier_definition": "The bulk's HSE06 conduction edge, lined up on the electrostatic potential at the slab's middle atoms, less the slab's r²SCAN+rVV10 Fermi level. The range is the span of those atoms' line-ups. That span is between single sites of a thin, relaxed slab, and isn't the mean's error. In 173 test designs the innermost atoms alone moved the mean by at most about 0.25 eV.", "bulk_HSE06_and_r2SCAN_edges_seconds_on_16_CPUs": 9, "crystals": ["Al₃Sc is indexed in Pm-3m, with a = 4.079 Å, as DFT relaxed it. It started from the Materials Project's entry mp-2121, which PET-MAD relaxed first."], "structure_relaxed_by_PET_MAD": {"cell_angstrom": [[-5.619, 0.0, 0.0], [-2.81, -14.048, 0.0], [0.0, 0.0, 29.259]], "elements": ["F", "F", "F", "F", "F", "F", "F", "F", "F", "F", "Li", "Li", "Li", "Li", "Li", "Li", "Li", "Li", "Li", "Li", "F", "F", "F", "F", "F", "F", "F", "F", "F", "F", "Li", "Li", "Li", "Li", "Li", "Li", "Li", "Li", "Li", "Li", "F", "F", "F", "F", "F", "F", "F", "F", "F", "F", "Li", "Li", "Li", "Li", "Li", "Li", "Li", "Li", "Li", "Li", "F", "F", "F", "F", "F", "F", "F", "F", "F", "F", "Li", "Li", "Li", "Li", "Li", "Li", "Li", "Li", "Li", "Li", "F", "F", "F", "F", "F", "F", "F", "F", "F", "F", "Li", "Li", "Li", "Li", "Li", "Li", "Li", "Li", "Li", "Li", "Al", "Al", "Al", "Al", "Al", "Al", "Al", "Al", "Al", "Sc", "Sc", "Sc", "Al", "Al", "Al", "Al", "Al", "Al", "Al", "Al", "Al", "Sc", "Sc", "Sc", "Al", "Al", "Al", "Al", "Al", "Al", "Al", "Al", "Al", "Sc", "Sc", "Sc", "Al", "Al", "Al", "Al", "Al", "Al", "Al", "Al", "Al", "Sc", "Sc", "Sc"], "positions_angstrom": [[-4.215, -9.831, 5.5], [-4.215, -7.022, 5.5], [-4.215, -4.212, 5.5], [-4.215, -1.403, 5.5], [-7.024, -9.831, 5.5], [-1.405, -7.022, 5.5], [-1.405, -4.212, 5.5], [-1.405, -1.403, 5.5], [-4.215, -12.641, 5.5], [-7.024, -12.641, 5.5], [-5.619, -11.235, 5.559], [-5.619, -8.426, 5.559], [-5.619, -5.616, 5.559], [-5.619, -2.807, 5.559], [-2.809, -11.235, 5.559], [-2.809, -8.426, 5.559], [-2.809, -5.616, 5.559], [-2.809, -2.807, 5.559], [-5.619, -14.045, 5.559], [-2.809, -14.045, 5.559], [-5.619, -11.236, 7.512], [-5.619, -8.426, 7.512], [-5.619, -5.617, 7.512], [-5.619, -2.808, 7.512], [-2.809, -11.236, 7.512], [-2.809, -8.426, 7.512], [-2.809, -5.617, 7.512], [-2.809, -2.808, 7.512], [-5.619, -14.046, 7.512], [-2.809, -14.046, 7.512], [-4.214, -9.831, 7.5], [-4.214, -7.022, 7.5], [-4.214, -4.212, 7.5], [-4.214, -1.403, 7.5], [-7.023, -9.831, 7.5], [-7.023, -7.022, 7.5], [-1.404, -4.212, 7.5], [-1.404, -1.403, 7.5], [-4.214, -12.641, 7.5], [-7.023, -12.641, 7.5], [-4.214, -9.833, 9.497], [-4.214, -7.024, 9.497], [-4.214, -4.214, 9.497], [-4.214, -1.405, 9.497], [-7.024, -9.833, 9.497], [-1.405, -7.024, 9.497], [-1.405, -4.214, 9.497], [-1.405, -1.405, 9.497], [-4.214, -12.643, 9.497], [-7.024, -12.643, 9.497], [-5.619, -11.238, 9.497], [-5.619, -8.428, 9.497], [-5.619, -5.619, 9.497], [-5.619, -2.81, 9.497], [-2.81, -11.238, 9.497], [-2.81, -8.428, 9.497], [-2.81, -5.619, 9.497], [-2.81, -2.81, 9.497], [-2.81, 0.0, 9.497], [0.0, 0.0, 9.497], [-5.642, -11.27, 11.548], [-5.598, -8.404, 11.544], [-5.596, -5.644, 11.546], [-5.641, -2.774, 11.553], [-2.787, -11.27, 11.548], [-2.831, -8.404, 11.545], [-2.833, -5.644, 11.546], [-2.787, -2.774, 11.552], [-2.809, 0.004, 11.619], [0.001, 0.005, 11.618], [-4.216, -9.815, 11.47], [-4.215, -7.023, 11.351], [-4.216, -4.229, 11.475], [-4.215, -1.393, 11.524], [-7.026, -9.82, 11.475], [-1.406, -7.022, 11.478], [-1.407, -4.225, 11.48], [-1.405, -1.404, 11.37], [-4.215, -12.65, 11.519], [-7.024, -12.638, 11.364], [-4.216, -9.809, 13.464], [-4.211, -7.03, 14.106], [-4.215, -4.235, 13.47], [-4.214, -1.34, 13.526], [-7.025, -9.814, 13.484], [-1.404, -7.026, 13.503], [-1.406, -4.238, 13.481], [-1.404, -1.673, 14.154], [-4.213, -12.692, 13.53], [-7.022, -12.412, 14.107], [-5.575, -11.16, 13.472], [-5.664, -8.452, 13.51], [-5.668, -5.594, 13.514], [-5.576, -2.874, 13.48], [-2.856, -11.16, 13.472], [-2.769, -8.451, 13.512], [-2.764, -5.595, 13.514], [-2.856, -2.876, 13.48], [-2.83, 0.031, 13.654], [0.025, 0.035, 13.649], [-9.827, -11.76, 16.579], [-7.018, -7.067, 16.528], [-7.018, -16.43, 16.582], [-5.602, -9.42, 16.601], [-8.407, -4.701, 16.614], [-8.401, -14.091, 16.744], [-8.434, -9.419, 16.61], [-5.63, -4.701, 16.622], [-11.255, -14.09, 16.752], [-7.018, -11.79, 16.323], [-9.828, -7.051, 16.31], [-9.828, -16.368, 16.3], [-7.021, -13.324, 18.982], [-9.83, -8.65, 18.922], [-7.021, -3.966, 18.922], [-8.427, -10.993, 18.924], [-5.62, -6.316, 18.918], [-11.238, -15.688, 18.952], [-5.615, -10.994, 18.923], [-8.422, -6.316, 18.917], [-8.424, -15.689, 18.95], [-9.831, -13.331, 19.119], [-7.021, -8.652, 19.078], [-4.212, -3.98, 19.095], [-7.021, -10.228, 21.404], [-9.83, -5.546, 21.404], [-9.83, -14.911, 21.404], [-11.235, -12.569, 21.404], [-8.426, -7.887, 21.404], [-8.426, -17.252, 21.404], [-8.426, -12.569, 21.404], [-5.616, -7.887, 21.404], [-11.235, -17.252, 21.404], [-9.83, -10.228, 21.404], [-7.021, -5.546, 21.404], [-7.021, -14.911, 21.404], [-9.83, -11.789, 23.759], [-7.021, -7.106, 23.759], [-7.021, -16.472, 23.759], [-5.616, -9.448, 23.759], [-8.426, -4.765, 23.759], [-8.426, -14.13, 23.759], [-8.426, -9.448, 23.759], [-5.616, -4.765, 23.759], [-11.235, -14.13, 23.759], [-7.021, -11.789, 23.759], [-9.83, -7.106, 23.759], [-9.83, -16.472, 23.759]]}, "structure_relaxed_by_DFT": {"cell_angstrom": [[-5.619, 0.0, 0.0], [-2.81, -14.048, 0.0], [0.0, 0.0, 29.259]], "elements": ["F", "F", "F", "F", "F", "F", "F", "F", "F", "F", "Li", "Li", "Li", "Li", "Li", "Li", "Li", "Li", "Li", "Li", "F", "F", "F", "F", "F", "F", "F", "F", "F", "F", "Li", "Li", "Li", "Li", "Li", "Li", "Li", "Li", "Li", "Li", "F", "F", "F", "F", "F", "F", "F", "F", "F", "F", "Li", "Li", "Li", "Li", "Li", "Li", "Li", "Li", "Li", "Li", "F", "F", "F", "F", "F", "F", "F", "F", "F", "F", "Li", "Li", "Li", "Li", "Li", "Li", "Li", "Li", "Li", "Li", "F", "F", "F", "F", "F", "F", "F", "F", "F", "F", "Li", "Li", "Li", "Li", "Li", "Li", "Li", "Li", "Li", "Li", "Al", "Al", "Al", "Al", "Al", "Al", "Al", "Al", "Al", "Sc", "Sc", "Sc", "Al", "Al", "Al", "Al", "Al", "Al", "Al", "Al", "Al", "Sc", "Sc", "Sc", "Al", "Al", "Al", "Al", "Al", "Al", "Al", "Al", "Al", "Sc", "Sc", "Sc", "Al", "Al", "Al", "Al", "Al", "Al", "Al", "Al", "Al", "Sc", "Sc", "Sc"], "positions_angstrom": [[-4.215, -9.831, 5.5], [-4.215, -7.022, 5.5], [-4.215, -4.212, 5.5], [-4.215, -1.403, 5.5], [-7.024, -9.831, 5.5], [-1.405, -7.022, 5.5], [-1.405, -4.212, 5.5], [-1.405, -1.403, 5.5], [-4.215, -12.641, 5.5], [-7.024, -12.641, 5.5], [-5.619, -11.235, 5.559], [-5.619, -8.426, 5.559], [-5.619, -5.616, 5.559], [-5.619, -2.807, 5.559], [-2.809, -11.235, 5.559], [-2.809, -8.426, 5.559], [-2.809, -5.616, 5.559], [-2.809, -2.807, 5.559], [-5.619, -14.045, 5.559], [-2.809, -14.045, 5.559], [-5.619, -11.236, 7.512], [-5.619, -8.426, 7.512], [-5.619, -5.617, 7.512], [-5.619, -2.808, 7.512], [-2.809, -11.236, 7.512], [-2.809, -8.426, 7.512], [-2.809, -5.617, 7.512], [-2.809, -2.808, 7.512], [-5.619, -14.046, 7.512], [-2.809, -14.046, 7.512], [-4.214, -9.831, 7.5], [-4.214, -7.022, 7.5], [-4.214, -4.212, 7.5], [-4.214, -1.403, 7.5], [-7.023, -9.831, 7.5], [-7.023, -7.022, 7.5], [-1.404, -4.212, 7.5], [-1.404, -1.403, 7.5], [-4.214, -12.641, 7.5], [-7.023, -12.641, 7.5], [-4.214, -9.833, 9.497], [-4.214, -7.024, 9.497], [-4.214, -4.214, 9.497], [-4.214, -1.405, 9.497], [-7.024, -9.833, 9.497], [-1.405, -7.024, 9.497], [-1.405, -4.214, 9.497], [-1.405, -1.405, 9.497], [-4.214, -12.643, 9.497], [-7.024, -12.643, 9.497], [-5.619, -11.238, 9.497], [-5.619, -8.428, 9.497], [-5.619, -5.619, 9.497], [-5.619, -2.81, 9.497], [-2.81, -11.238, 9.497], [-2.81, -8.428, 9.497], [-2.81, -5.619, 9.497], [-2.81, -2.81, 9.497], [-2.81, 0.0, 9.497], [0.0, 0.0, 9.497], [-5.638, -11.27, 11.496], [-5.595, -8.401, 11.483], [-5.595, -5.641, 11.485], [-5.639, -2.771, 11.504], [-2.79, -11.27, 11.497], [-2.833, -8.401, 11.483], [-2.833, -5.641, 11.485], [-2.789, -2.771, 11.504], [-2.809, 0.003, 11.544], [-0.0, 0.003, 11.544], [-4.214, -9.814, 11.477], [-4.214, -7.022, 11.384], [-4.214, -4.228, 11.48], [-4.214, -1.385, 11.534], [-7.024, -9.816, 11.49], [-1.404, -7.022, 11.496], [-1.404, -4.224, 11.494], [-1.404, -1.397, 11.402], [-4.214, -12.657, 11.528], [-7.023, -12.642, 11.408], [-4.214, -9.803, 13.383], [-4.213, -7.026, 14.019], [-4.214, -4.243, 13.388], [-4.213, -1.338, 13.455], [-7.024, -9.815, 13.393], [-1.404, -7.02, 13.402], [-1.404, -4.226, 13.403], [-1.404, -1.654, 14.109], [-4.214, -12.695, 13.451], [-7.023, -12.417, 14.027], [-5.569, -11.155, 13.474], [-5.662, -8.45, 13.526], [-5.663, -5.591, 13.525], [-5.562, -2.883, 13.489], [-2.859, -11.155, 13.474], [-2.766, -8.45, 13.527], [-2.765, -5.592, 13.524], [-2.865, -2.883, 13.489], [-2.83, 0.035, 13.712], [0.021, 0.034, 13.712], [-9.831, -11.791, 16.532], [-7.022, -7.075, 16.508], [-7.022, -16.435, 16.551], [-5.604, -9.43, 16.579], [-8.41, -4.693, 16.597], [-8.385, -14.085, 16.77], [-8.437, -9.429, 16.58], [-5.63, -4.691, 16.598], [-11.275, -14.083, 16.772], [-7.022, -11.807, 16.284], [-9.831, -7.056, 16.255], [-9.83, -16.341, 16.257], [-7.02, -13.332, 18.997], [-9.83, -8.665, 18.909], [-7.02, -3.979, 18.912], [-8.445, -11.0, 18.917], [-5.633, -6.321, 18.905], [-11.251, -15.696, 18.954], [-5.596, -11.0, 18.914], [-8.407, -6.321, 18.904], [-8.408, -15.696, 18.952], [-9.829, -13.352, 19.145], [-7.02, -8.671, 19.099], [-4.21, -3.996, 19.118], [-7.022, -10.235, 21.41], [-9.832, -5.552, 21.41], [-9.832, -14.917, 21.41], [-11.236, -12.576, 21.41], [-8.427, -7.894, 21.41], [-8.427, -17.259, 21.41], [-8.427, -12.576, 21.41], [-5.617, -7.894, 21.41], [-11.236, -17.259, 21.41], [-9.832, -10.235, 21.41], [-7.022, -5.552, 21.41], [-7.022, -14.917, 21.41], [-9.832, -11.796, 23.765], [-7.022, -7.113, 23.765], [-7.022, -16.478, 23.765], [-5.617, -9.454, 23.765], [-8.427, -4.772, 23.765], [-8.427, -14.137, 23.765], [-8.427, -9.454, 23.765], [-5.617, -4.772, 23.765], [-11.236, -14.137, 23.765], [-7.022, -11.796, 23.765], [-9.832, -7.113, 23.765], [-9.832, -16.478, 23.765]]}, "notes_on_the_results": {"warnings": ["The ceramic's top, from which the height is taken, is at its highest F, and 0.62 Å above the bare face's. Of the atoms in its outer 1 Å, 3 of 10 F have risen by 0.53 to 0.62 Å, 4 of 10 Li have risen by 0.10 to 0.29 Å and 1 of 10 F has sunk by 0.10 Å. The rest have kept their heights within 0.1 Å."]}, "run_times": ["search of a film's placings with PET-MAD (148 atoms): 218 s on 16 vCPUs (AMD EPYC).", "r²SCAN+rVV10 relaxation of a slab, 5 runs (48 to 148 atoms): 36 to 272 s each on 16 vCPUs (AMD EPYC, Intel Xeon).", "r²SCAN+rVV10 levels of a slab (148 atoms): 70 s on 16 vCPUs (Intel Xeon)."]}